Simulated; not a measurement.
{"formula": "RbKNaH3", "space_group": "P2_1/m", "property": "Bader charges", "method": {"name": "r²SCAN, with Bader's analysis of the density", "program": "our DFT code", "known_error": "In our tests on over 100 crystals, our DFT code's and VASP's mean charges of an element differed by 0.01 e in the median, and by about 0.3 e at most, in perchlorates, where our DFT code's match a calculation with all the electrons."}, "notes": ["A Bader charge is not an oxidation state: in a salt it's usually smaller, and in an alloy it also counts how the atoms share the space.", "Our own script averages the atoms' charges, and gives any maximum of the density on a bond between two like atoms of a non-metal or metalloid to those atoms.", "The remaining notes are on the crystal's structure and ground state.", "The gap in r²SCAN is typically 20 to 30% too narrow, by our tests."], "values": {"mean_charges_e": {"Rb": 0.77, "K": 0.78, "Na": 0.82, "H": -0.79}, "mean_basin_volumes_Å3": {"Rb": 30.7, "K": 23.7, "Na": 10.9, "H": 20.0}}, "structure": {"cell": {"a": 6.693, "b": 3.926, "c": 9.725, "beta": 101.05}, "sites": [["Rb", "2e", 0.1542, 0.25, 0.1839], ["K", "2e", 0.7368, 0.25, 0.4469], ["Na", "2e", 0.3707, 0.25, 0.8602], ["H", "2e", 0.0635, 0.25, 0.6763], ["H", "2e", 0.5411, 0.25, 0.675], ["H", "2e", 0.7083, 0.25, 0.0313]], "relaxed_in": "r²SCAN", "starting_structure": "a calculated one from the Alexandria database"}, "ground_state": {"method": "r²SCAN", "program": "our DFT code", "energy_above_hull_meV_per_atom": 22, "magnetic_order": "none"}, "run_times": {"this_property": ["Our DFT code, r²SCAN single point with Bader charges (12 atoms, 150 k-points): 20 s on 4 vCPUs (Intel Xeon)."]}}